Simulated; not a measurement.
{"formula": "PrNbO4", "space_group": "C2/c", "property": "Seebeck coefficient against doping and temperature", "of": {"carriers": "electrons"}, "method": {"name": "Boltzmann equation at a constant relaxation time, on r²SCAN's bands with spin–orbit coupling", "program": "VASP 6.6.1 and BoltzTraP2 26.3.1", "known_error": "In our only tests with gaps over 1 eV in r²SCAN, on three oxides and TiCoSb, whose gaps reach 2.2 eV, it fell short of all 14 measured coefficients, typically by a third."}, "notes": ["The bands are VASP's, with its own PAW files, since our DFT code can't give spin–orbit coupling with the PAW files that we made to hold 4f in the core. So their gap without the coupling can differ from the ground state's.", "BoltzTraP2 interpolated the bands from 277 k-points that symmetry leaves distinct, and misses further points near the edges by about 1 meV.", "Each mass is that of one parabolic band with as many electrons and the same conductivity or Seebeck coefficient.", "The values without an axis are for grains of all orientations side by side. In so low a symmetry the axes are the conductivity's principal ones, which are found anew at each doping and temperature.", "While one sign of carrier conducts, the coefficient depends on how the relaxation time changes with energy, and not on its length. The second set of values has scattering in proportion to the density of states, which in doped crystals missed measurements by more, nearly always falling short, and sometimes had the wrong sign.", "Doping only moves the Fermi level in the static crystal's bands, which is crude at 10²¹ per cm³. Phonon drag and polarons are left out, and whether the crystal can be so doped or so heated isn't calculated.", "The remaining notes are on the crystal's structure and ground state.", "Pr is calculated as trivalent, with its 4f electrons held in the core, so their moment and levels are left out. Its PAW file is pslibrary's, regenerated with an added f projector that was set by agreement with VASP.", "Pr's filled 4f level can really lie above the anions' bands, and narrow the gap greatly.", "The gap in r²SCAN is usually too narrow, unless a real 4f level lies inside it."], "caution": "Some of these results are doubtful; see the notes after them.", "values": {"net_doping_per_cm3": [1e+18, 1e+19, 1e+20, 1e+21], "seebeck_coefficient_microvolt_per_K": {"300 K": [-583, -388, -219, -103], "600 K": [-729, -531, -338, -165], "900 K": [-785, -587, -390, -200]}, "seebeck_coefficient_with_scattering_by_density_of_states_microvolt_per_K": {"300 K": [-474, -278, -100, -30], "600 K": [-604, -407, -216, -78], "900 K": [-685, -487, -292, -122]}, "seebeck_coefficient_by_axis_microvolt_per_K": {"best conducting": {"300 K": [-584, -389, -220, -106], "600 K": [-735, -537, -344, -172], "900 K": [-791, -592, -395, -205]}, "second": {"300 K": [-556, -360, -186, -114], "600 K": [-749, -551, -356, -172], "900 K": [-796, -597, -400, -206]}, "third": {"300 K": [-616, -421, -251, -73], "600 K": [-685, -487, -295, -127], "900 K": [-746, -548, -351, -165]}}, "conductivity_over_relaxation_time_1e18_per_ohm_m_s": {"300 K": [0.021, 0.21, 2.0, 15], "600 K": [0.016, 0.16, 1.5, 13], "900 K": [0.012, 0.12, 1.2, 11]}, "conductivity_over_relaxation_time_by_axis_1e18_per_ohm_m_s": {"best conducting": {"300 K": [0.033, 0.33, 3.1, 24], "600 K": [0.025, 0.25, 2.5, 22], "900 K": [0.02, 0.2, 2.0, 19]}, "second": {"300 K": [0.016, 0.16, 1.4, 14], "600 K": [0.013, 0.13, 1.2, 12], "900 K": [0.011, 0.11, 1.1, 9.9]}, "third": {"300 K": [0.013, 0.13, 1.4, 7.8], "600 K": [0.009, 0.089, 0.85, 6.0], "900 K": [0.0058, 0.058, 0.57, 4.6]}}, "fermi_level_above_the_conduction_band_bottom_eV": {"300 K": [-0.1, -0.04, 0.03, 0.13], "600 K": [-0.29, -0.17, -0.04, 0.1], "900 K": [-0.5, -0.33, -0.15, 0.05]}, "conductivity_mass_in_electron_masses": {"300 K": [1.4, 1.4, 1.4, 1.8], "600 K": [1.8, 1.8, 1.9, 2.1], "900 K": [2.3, 2.3, 2.3, 2.5]}, "seebeck_mass_in_electron_masses": {"300 K": [2.0, 2.0, 2.4, 3.7], "600 K": [3.1, 3.1, 3.2, 3.5], "900 K": [3.2, 3.2, 3.2, 3.2]}, "highest_power_factor_over_relaxation_time_1e10_W_per_m_K2_s": {"300 K": 16, "600 K": 36, "900 K": 44}, "doping_at_that_power_factor_per_cm3": {"300 K": 8e+20, "600 K": 1e+21, "900 K": 1e+21}, "seebeck_coefficient_at_that_power_factor_microvolt_per_K": {"300 K": -113, "600 K": -165, "900 K": -200}, "gap_of_these_bands_eV": 4.27}, "structure": {"cell": {"a": 7.382, "b": 11.471, "c": 5.237, "beta": 132.08}, "sites": [["Pr", "4e", 0, 0.1281, 0.25], ["Nb", "4e", 0, 0.6097, 0.25], ["O", "8f", 0.1516, 0.2932, 0.6595], ["O", "8f", 0.2419, 0.4658, 0.1787]], "relaxed_in": "r²SCAN", "starting_structure": "a calculated one from the Materials Project"}, "ground_state": {"method": "r²SCAN", "program": "our DFT code", "energy_above_hull_meV_per_atom": 0, "magnetic_order_without_4f_moments": "none"}, "notes_on_the_results": {"notes": ["The bands have a gap of 4.27 eV, against a gap of 4.28 eV without spin–orbit coupling. The 4f electrons of Pr are held in the core. That leaves out their moments, which would scatter the carriers, and their levels, which may lie in the gap and trap them.", "Within 0.3 eV of their bottom, the conduction bands have minima at the zone-boundary point k = (0, 1, 0) (one valley), at a point near k = (0.12, 0, 0.39) (2 valleys, 0.08 eV higher) and at the zone-boundary point k = (0, 0, 0.5) (one valley, in one spin–orbit branch, 0.15 eV higher). Here k is in the reciprocal axes of the conventional cell. Valleys with a barrier of under 15 meV between them count as one. Where the coupling parts the spins, a valley that is named for a point may lie beside it.", "The highest power factor is sought among the dopings of 10¹⁷ to 10²¹ per cm³ that give the coefficient the carriers' own sign, and leave the Fermi level within 0.5 eV of the gap. At 600 and 900 K it is still rising at one of those limits."]}, "run_times": {"this_property": ["VASP, r²SCAN single point, 2 runs (12 atoms): 62 s (32 k-points, light settings) and 4.5 min (128 k-points) on 4 vCPUs (AMD EPYC).", "VASP, r²SCAN single point with band energies (12 atoms, 60 k-points, bands at 153 k-points): 4.7 min on 16 vCPUs (AMD EPYC).", "VASP, r²SCAN+SOC single point with band energies, 3 runs (12 atoms, 60 k-points): from 11 min (bands at 19 k-points) to 38 min (bands at 219 k-points) on 16 vCPUs (AMD EPYC), summing to 72 min.", "BoltzTraP2, band interpolation and Boltzmann transport (12 atoms, 26 bands, 277 irreducible k-points): 17 s on 4 vCPUs (AMD EPYC).", "BoltzTraP2, band interpolation and search for valleys (12 atoms, 26 bands, 277 irreducible k-points): 6 s on 4 vCPUs (AMD EPYC).", "Together these used 21 vCPU-hours."]}}